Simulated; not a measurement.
{"material": "amorphous In₆₂Zn₃₈ oxide", "family": "amorphous oxide semiconductors", "design": {"base": "In", "second": "Zn", "second_percent": 38, "third": null, "third_percent": 0, "fourth": null, "fourth_percent": 0}, "nominal_atomic_percent": {"In": 26.84, "O": 56.71, "Zn": 16.45}, "method": "One cell of this glass, which learned potentials quenched from the melt and DFT then relaxed. One cell's values scatter about the glass's. Springs kept the hot anions from pairing. So fast a quench leaves more disorder than a real glass has, and the composition may really crystallise or unmix. VASP then calculated the cells in r²SCAN+rVV10 at one k-point, without spin. A cell counts as relaxed if no force is over 0.15 eV/Å. A learned potential proposes how the ions follow a strain or a field, and directions in which it slides are pinned. That can leave one cell's modulus a fifth too high. The moduli are Voigt's averages, an upper bound. Neighbours are counted within 1.32 times the cation's usual distance to its three nearest anions, and their means are over the cations. The mean bond length averages each kind of bond's median. The formation energy is from the elements' crystals and molecules, whose runs had their own cutoff and k-meshes, with no correction. The electrons' responses are plain r²SCAN's. ε∞ is from our DFT code, by perturbation theory on a 3×3×3 mesh, with the cells as VASP had relaxed them. The ions' part of κ is VASP's, with Born charges from a finite field at one k-point. The spectrum is VASP's, of independent electrons on a 3×3×3 mesh, with the empty bands raised by HSE06's shift. Tauc's line is fitted where α is 30,000 to 200,000 per cm, and no gap is given where it ends well below the cells' lowest transitions. The index is at 633 nm, from our DFT code's ε∞, with that spectrum's dispersion.", "check_against_measurements": {"summary": "Against measurements on dense films and bulk glasses of oxides and oxynitrides, this method's mean error, and its root-mean-square error in a change, were: density 1% low and 5% (45 cases); Young's modulus 18% low and 21% (29 cases); index 1% high and 3% (34 cases); dielectric constant κ 3% low and 37% (76 cases); Tauc gap 13% low and 23% (31 cases, and 1 with no value). Over amorphous materials of all sorts, they were 1% high and 2% for 50 bond lengths, and 1% high and 13% for 53 coordination numbers. No formation energy or thermal conductivity was compared. Those cases had ε∞ from VASP's finite field at one k-point, so the index and κ with our DFT code's ε∞ haven't been compared with measurements.", "properties": {"density": {"bar": "met", "least_change_taken_as_resolved": "12%"}, "Young's modulus": {"bar": "missed, with an error in a change of 21% (23% among films), against a bar of 11% and 64% for predicting no change", "least_change_taken_as_resolved": "26%"}, "refractive index": {"bar": "missed, with an error in a change of 4.1% among films, against a bar of 3.5% and 19% for predicting no change", "least_change_taken_as_resolved": "7%"}, "dielectric constant κ": {"bar": "missed, with an error in a change of 37% (45% among films), against a bar of 15% and 90% for predicting no change", "least_change_taken_as_resolved": "57%"}, "mean bond length": {"bar": "missed, with an error in a change of 2.7% among films, against a bar of 2% and 22% for predicting no change", "least_change_taken_as_resolved": "4%"}, "mean coordination number": {"bar": "missed, with an error in a change of 13% (15% among films), against a bar of 10% and 69% for predicting no change", "least_change_taken_as_resolved": "17%"}}}, "atoms_in_the_cell": {"In": 26, "O": 55, "Zn": 16}, "density_g_per_cm3": 6.412, "youngs_modulus_gpa": 91.826, "mean_coordination": 4.976, "mean_bond_length_angstrom": 2.099, "formation_energy_ev_per_atom": -1.682, "static_dielectric_constant": 13.81, "refractive_index": 2.217, "bulk_modulus_gpa": 102.529, "shear_modulus_gpa": 33.991, "electronic_dielectric_constant": 4.512, "hse06_gap_between_levels_at_gamma_ev": 2.149, "failures": [], "structure_from_the_learned_potential": {"cubic_cell_side_angstrom": 10.865, "positions_angstrom": {"In": [[5.323, 4.802, 2.504], [1.164, 0.67, 0.999], [8.194, 0.244, 7.556], [10.542, 8.579, 8.225], [4.933, 0.832, 7.96], [5.44, 8.623, 7.747], [2.869, 5.566, 4.484], [7.71, 2.201, 2.664], [10.097, 3.023, 0.57], [0.999, 3.621, 8.817], [10.132, 8.417, 1.483], [7.303, 7.407, 2.378], [5.785, 3.771, 7.586], [8.458, 6.131, 7.595], [0.839, 0.758, 5.653], [2.39, 8.91, 6.375], [1.944, 0.507, 8.738], [6.696, 10.412, 4.696], [8.764, 2.942, 5.641], [4.263, 10.839, 0.322], [3.117, 6.076, 7.577], [1.907, 8.096, 10.425], [0.308, 3.245, 3.682], [1.815, 5.571, 1.303], [5.838, 6.646, 5.209], [6.812, 2.386, 10.5]], "O": [[6.986, 7.402, 6.823], [4.457, 6.47, 3.602], [4.539, 2.381, 6.617], [1.944, 9.961, 4.535], [2.048, 10.148, 10.469], [1.997, 4.817, 6.245], [6.058, 6.307, 1.063], [6.945, 8.325, 4.226], [3.096, 0.847, 1.885], [8.555, 1.568, 0.679], [1.953, 2.213, 4.565], [1.582, 7.204, 5.234], [6.278, 3.191, 1.555], [9.424, 1.896, 7.333], [8.631, 10.28, 5.618], [8.05, 8.79, 0.944], [9.323, 3.528, 2.52], [9.184, 6.446, 1.72], [0.387, 4.783, 10.782], [6.261, 10.384, 6.957], [0.966, 2.582, 1.804], [8.762, 9.553, 8.771], [4.26, 9.21, 1.618], [6.773, 1.885, 8.386], [5.72, 4.185, 9.661], [10.538, 10.45, 1.827], [1.531, 2.023, 7.35], [7.756, 0.123, 2.945], [7.063, 2.274, 4.688], [9.937, 8.597, 3.698], [10.103, 1.53, 4.515], [2.901, 4.414, 8.803], [4.149, 3.642, 3.886], [4.126, 7.7, 6.452], [7.097, 5.612, 3.692], [3.218, 6.572, 10.775], [6.229, 0.394, 10.826], [0.59, 1.864, 10.015], [3.761, 1.344, 9.622], [8.198, 6.627, 9.592], [10.68, 7.879, 10.236], [9.872, 7.338, 6.636], [1.322, 5.044, 3.224], [0.736, 10.16, 7.255], [8.488, 3.922, 10.224], [10.358, 4.812, 7.935], [1.275, 7.67, 1.758], [3.535, 10.134, 7.729], [7.737, 4.274, 7.047], [1.801, 7.684, 8.222], [4.838, 0.272, 4.327], [4.831, 5.253, 6.538], [9.925, 4.584, 4.949], [3.493, 4.228, 1.33], [5.636, 8.446, 9.758]], "Zn": [[1.031, 8.275, 3.722], [7.782, 10.671, 0.986], [3.525, 10.26, 3.224], [9.791, 6.047, 10.613], [7.58, 8.508, 9.92], [2.763, 3.02, 6.174], [0.225, 5.763, 6.099], [5.061, 2.149, 4.694], [2.987, 2.673, 2.572], [3.937, 4.381, 10.38], [9.017, 5.283, 3.299], [8.781, 8.351, 5.299], [4.739, 7.687, 0.542], [8.974, 3.373, 8.461], [7.027, 5.37, 10.522], [9.604, 10.626, 3.615]]}}, "structure_relaxed_by_dft": {"cubic_cell_side_angstrom": 10.835, "positions_angstrom": {"In": [[5.314, 4.788, 2.507], [1.168, 0.672, 0.989], [8.191, 0.257, 7.535], [10.511, 8.565, 8.205], [4.941, 0.835, 7.963], [5.426, 8.609, 7.717], [2.857, 5.559, 4.481], [7.702, 2.176, 2.668], [10.074, 3.019, 0.565], [0.983, 3.616, 8.763], [10.106, 8.379, 1.458], [7.295, 7.398, 2.382], [5.763, 3.771, 7.564], [8.44, 6.109, 7.553], [0.828, 0.763, 5.635], [2.377, 8.887, 6.36], [1.944, 0.521, 8.711], [6.685, 10.407, 4.692], [8.738, 2.94, 5.626], [4.247, 10.795, 0.316], [3.117, 6.058, 7.591], [1.905, 8.071, 10.389], [0.305, 3.244, 3.669], [1.822, 5.546, 1.289], [5.809, 6.647, 5.196], [6.79, 2.388, 10.48]], "O": [[6.972, 7.388, 6.807], [4.437, 6.471, 3.582], [4.533, 2.367, 6.612], [1.912, 9.938, 4.522], [2.071, 10.122, 10.436], [1.991, 4.811, 6.248], [6.046, 6.287, 1.083], [6.906, 8.321, 4.217], [3.099, 0.847, 1.878], [8.537, 1.563, 0.661], [1.949, 2.213, 4.545], [1.578, 7.193, 5.221], [6.248, 3.155, 1.576], [9.429, 1.908, 7.317], [8.637, 10.257, 5.605], [8.027, 8.758, 0.931], [9.291, 3.522, 2.511], [9.153, 6.416, 1.688], [0.408, 4.759, 10.727], [6.259, 10.366, 6.94], [0.963, 2.577, 1.795], [8.754, 9.562, 8.775], [4.244, 9.169, 1.622], [6.792, 1.896, 8.361], [5.708, 4.166, 9.642], [10.535, 10.398, 1.827], [1.519, 2.022, 7.313], [7.738, 0.102, 2.926], [7.041, 2.204, 4.7], [9.877, 8.524, 3.663], [10.065, 1.532, 4.49], [2.902, 4.358, 8.77], [4.142, 3.663, 3.912], [4.118, 7.698, 6.414], [7.073, 5.598, 3.701], [3.213, 6.53, 10.698], [6.204, 0.391, 10.764], [0.583, 1.846, 9.975], [3.754, 1.377, 9.608], [8.168, 6.613, 9.54], [10.649, 7.852, 10.205], [9.848, 7.332, 6.619], [1.31, 5.044, 3.214], [0.731, 10.141, 7.24], [8.467, 3.938, 10.22], [10.306, 4.812, 7.916], [1.29, 7.639, 1.74], [3.521, 10.128, 7.704], [7.704, 4.262, 7.012], [1.798, 7.661, 8.194], [4.812, 0.265, 4.322], [4.812, 5.257, 6.535], [9.895, 4.585, 4.944], [3.491, 4.207, 1.348], [5.599, 8.427, 9.731]], "Zn": [[1.011, 8.239, 3.702], [7.757, 10.634, 0.959], [3.495, 10.223, 3.221], [9.751, 5.997, 10.555], [7.553, 8.486, 9.88], [2.77, 3.019, 6.157], [0.23, 5.766, 6.079], [5.036, 2.144, 4.687], [2.98, 2.655, 2.605], [3.911, 4.265, 10.358], [8.998, 5.284, 3.29], [8.736, 8.318, 5.29], [4.717, 7.64, 0.544], [8.909, 3.357, 8.453], [6.993, 5.383, 10.494], [9.585, 10.567, 3.605]]}}, "run_times": ["melt and quench on the learned potential PET-MAD-S 1.6, 2 runs (97 atoms): 3,447 to 5,410 s each on 16 vCPUs (AMD EPYC, Intel Xeon).", "r²SCAN response to a field in our DFT code, 4 runs (97 atoms): 27 to 47 s each on one H100."]}